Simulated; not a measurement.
{"formula": "Zr8Co3Zn", "space_group": "C222", "property": "orbital make-up of the electronic states", "method": {"name": "r²SCAN, with Löwdin's projections of the states", "program": "our DFT code", "known_error": "In our tests on 61 crystals, our DFT code and VASP agreed within 0.05 eV on a centre and 1 point on a share nine times in ten, but another choice of orbitals often changes a share by 10 to 60% of itself, and typically moves a centre by 0.1 eV, or by 0.3 for an early metal's d and 0.7 for a metal's p."}, "notes": ["Our DFT code projects the states on free atoms' orbitals, made orthogonal by Löwdin's method, and our own script averages over energy, so counts and shares are approximate.", "A shell's centre is the mean energy of the middle 80% of its filled states, over all its element's atoms, and its marks are the means around their 10% and 90% points. Its count includes its share of the bonds, so a formally empty shell has one too.", "In our tests against measurement (in arXiv:1505.05245 and arXiv:2007.11150), r²SCAN put the d states of Zn and Cd 1.6 to 3.2 eV too high.", "Energies are from the Fermi level, and states are counted down to −12 eV, or −17 for Zr 4d and Zn 3d. A shell may have gaps between its marks, so its centre is a mean and needn't be a level. Weight in a distant band can pull a mark far out, and the centre too.", "Densities of states are of both spins, and are converged to about 5%, except beside narrow peaks and in dips. Those at the Fermi level are averaged over about 0.1 eV, so beside a steep edge they take in its tail.", "The rest of the states lies in shells that aren't named, such as most elements' outer s, or in no orbital, as between the atoms. Most metals' empty p shells aren't projected on, so their neighbours' counts and shares take in part of that weight.", "The remaining notes are on the crystal's structure and ground state.", "r²SCAN puts the magnetic metals Cr, Fe and Co too low in energy beside many of their compounds, so one that has been made can seem unstable, most of all where that element is among its competing phases.", "r²SCAN can give a metal moments that are too large, or that the real one lacks, and can choose the wrong order."], "structure": {"cell": {"a": 5.412, "b": 9.286, "c": 8.991}, "sites": [["Zr", "4k", 0.25, 0.25, 0.5848], ["Zr", "4k", 0.25, 0.25, 0.9191], ["Zr", "8l", 0.2473, 0.4158, 0.2375], ["Co", "2a", 0, 0, 0], ["Co", "2b", 0, 0.5, 0], ["Co", "2c", 0.5, 0, 0.5], ["Zn", "2d", 0, 0, 0.5]], "relaxed_in": "r²SCAN", "starting_structure": "a calculated one, made by putting other elements into a structure from the Materials Project or the Crystallography Open Database and relaxing it with the learned potential PET-OMat"}, "values": {"filled_shells": {"Zr 4d": {"electrons_per_atom": 3.2, "centre_eV": -1.54, "lower_mark_eV": -3.4, "upper_mark_eV": -0.3}, "Co 3d": {"electrons_per_atom": 7.9, "centre_eV": -1.98, "lower_mark_eV": -3.0, "upper_mark_eV": -0.8}, "Zn 3d": {"electrons_per_atom": 9.9, "centre_eV": -7.41, "lower_mark_eV": -7.5, "upper_mark_eV": -7.4}}, "states_at_the_fermi_level_per_eV_per_atom": 1.11, "mean_states_per_eV_per_atom_in_ranges_from_the_fermi_level": {"−1.5 to 0 eV": 1.28, "−0.3 to 0 eV": 1.18, "0 to 0.3 eV": 1.01, "0 to 1.5 eV": 1.03}, "shares_at_the_fermi_level_percent": {"Zr 4d": 67, "Co 3d": 16, "the rest": 17}, "states_at_the_fermi_level_per_eV_per_atom_of_its_element": {"Zr 4d": 1.12, "Co 3d": 0.69, "Zn 3d": 0.02}}, "ground_state": {"method": "r²SCAN", "program": "our DFT code", "energy_above_hull_meV_per_atom": 66, "magnetic_order": "ferromagnetic"}, "notes_on_the_results": {"notes": ["Within 1.5 eV of the Fermi level the density of states, per eV and atom and averaged over about 0.1 eV, is highest (1.47) at −1.45 eV. Within 1.5 eV of the Fermi level it is lowest (0.86) at +1.25 eV."]}, "run_times": {"this_property": ["Our DFT code, r²SCAN single point with density of states (12 atoms, 256 k-points, 1,568-point k-mesh for the density of states, spin-polarised): 3.5 min on 16 vCPUs (AMD EPYC)."]}}